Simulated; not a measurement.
{"formula": "C13H16Ru", "space_group": "P-1", "property": "band gap under pressure", "method": {"name": "r²SCAN+rVV10, from cells of slightly less and more volume with the shape and atoms relaxed, at 0 K", "program": "dft", "known_error": "In our tests of r²SCAN on nine mostly stiff crystals without moments, the gap's dE/d ln V was on average 1.0 eV from the measured one and its dE/dP 7 meV per GPa, though a soft crystal's error per GPa can be many times that."}, "notes": ["Its molecules, chains or layers are only weakly bound to one another, so the modulus, and any slope per GPa, is rough.", "The remaining notes are on the crystal's structure and ground state.", "In a crystal of molecules, the gap in r²SCAN+rVV10 was typically 35 to 45% narrower than by G₀W₀ in our tests."], "caution": "Some of these results are doubtful; see the notes after them.", "values": {"gap_slope_with_pressure_meV_per_GPa": -28.2, "gap_slope_with_log_volume_eV": 0.37, "least_direct_gap_slope_with_log_volume_eV": 0.16, "hydrostatic_bulk_modulus_GPa": 13.1}, "structure": {"cell": {"a": 7.555, "b": 8.201, "c": 8.397, "alpha": 90.34, "beta": 108.79, "gamma": 92.28}, "sites": [["Ru", "2i", 0.2287, 0.2423, 0.2642], ["C", "2i", 0.0111, 0.9415, 0.8001], ["C", "2i", 0.0099, 0.3017, 0.3773], ["C", "2i", 0.0777, 0.7893, 0.7733], ["C", "2i", 0.1453, -0.006, 0.3257], ["C", "2i", 0.164, 0.2375, 0.5034], ["C", "2i", 0.2197, 0.8351, 0.2936], ["C", "2i", 0.2262, 0.0812, 0.4797], ["C", "2i", 0.244, 0.4453, 0.1053], ["C", "2i", 0.2607, 0.3885, 0.9389], ["C", "2i", 0.3859, 0.2421, 0.9643], ["C", "2i", 0.4035, 0.4493, 0.2551], ["C", "2i", 0.4355, 0.186, 0.1449], ["C", "2i", 0.4919, 0.6946, 0.7218], ["H", "2i", 0.0379, 0.5782, 0.608], ["H", "2i", 0.0764, 0.0098, 0.9165], ["H", "2i", 0.1204, 0.3557, 0.8533], ["H", "2i", 0.1529, 0.7331, 0.3397], ["H", "2i", 0.1447, 0.5402, 0.0949], ["H", "2i", 0.1921, 0.7383, 0.8712], ["H", "2i", 0.2334, 0.3073, 0.6181], ["H", "2i", 0.1917, 0.8145, 0.1591], ["H", "2i", 0.344, 0.0315, 0.5755], ["H", "2i", 0.3162, 0.4887, 0.8797], ["H", "2i", 0.3163, 0.1416, 0.878], ["H", "2i", 0.3703, 0.8323, 0.3571], ["H", "2i", 0.3755, 0.7129, 0.6085], ["H", "2i", 0.4354, 0.545, 0.3514], ["H", "2i", 0.4857, 0.7253, 0.0656], ["H", "2i", 0.4955, 0.0663, 0.1668]], "relaxed_in": "r²SCAN+rVV10", "starting_structure": "a measured one from the Crystallography Open Database"}, "ground_state": {"method": "r²SCAN+rVV10", "program": "dft", "energy_above_hull_meV_per_atom": 162, "band_gap_eV": 3.38, "magnetic_order": "none"}, "notes_on_the_results": {"notes": ["With 2% less and more volume (steps of 0.02 in ln V), and the shape and atoms relaxed, the pressure changes by +0.29 and −0.24 GPa, which is a bulk modulus of 13.1 GPa. Each 1% of volume changes a by 0.30%, b by 0.34% and c by 0.30%, and the angles too.", "The r²SCAN+rVV10 gap changes by −7 meV when squeezed and by +8 meV when stretched, so dE/d ln V is 0.37 eV and dE/dP is −28.2 meV per GPa.", "The least direct gap changes by −3 meV when squeezed and by +4 meV when stretched, so its dE/d ln V is 0.16 eV and its dE/dP is −12.5 meV per GPa.", "A slope of under 1 eV in the volume is within the method's error, so even its sign is unsure."]}, "run_times": {"this_property": ["r²SCAN+rVV10 relaxation in a fixed cell, 11 runs (60 atoms, 80 k-points): from 34 s (1 step) to 3.5 min (9 steps) on 16 vCPUs (Intel Xeon), summing to 19 min.", "r²SCAN+rVV10 single point with band energies, 3 runs (60 atoms, 3×3×3 k-mesh): from 17 s to 28 s (both of those: bands at 51 k-points) on 16 vCPUs (Intel Xeon), summing to 65 s.", "Together these used 5.4 vCPU-hours."]}}